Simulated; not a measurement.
{"formula": "Zr3Fe4Si4", "space_group": "Immm", "property": "electric field gradients and quadrupole couplings", "method": {"name": "r²SCAN", "program": "dft", "known_error": "In our tests on 74 crystals, none a known magnet or with a U, 83 quadrupole couplings lay typically 10% from the measured ones, but small ones can be far off, and in four salts with nearly degenerate d orbitals Fe's Mössbauer splittings were mostly 1.6 to 3 times too large."}, "notes": ["The gradients are for atoms at rest. Vzz is the tensor's principal value of largest size. A coupling is the size of eQVzz/h, for the isotope's tabulated quadrupole moment Q (Stone, IAEA, INDC(NDS)-0833, 2021). A site's number counts its element's sites in the structure's order.", "The gradients are those of the magnetic state, whose order, uneven filling of the orbitals or slight distortion can give a site a gradient or an asymmetry that the structure's symmetry forbids. Where it makes a site's atoms differ, the largest is given. An NQR line leaves out the hyperfine field of that order, which would split it.", "The remaining notes are on the crystal's structure and ground state.", "r²SCAN puts the magnetic metals Cr, Fe and Co too low in energy beside many of their compounds, so one that has been made can seem unstable, most of all where that element is among its competing phases.", "r²SCAN can give a metal moments that are too large, or that the real one lacks, and can choose the wrong order."], "caution": "Some of these results are doubtful; see the notes after them.", "structure": {"cell": {"a": 3.907, "b": 6.494, "c": 12.787}, "sites": [["Zr", "2a", 0, 0, 0], ["Zr", "4j", 0.5, 0, 0.3739], ["Fe", "8l", 0, 0.3146, 0.3253], ["Si", "4h", 0, 0.1907, 0.5], ["Si", "4i", 0, 0, 0.2203]], "relaxed_in": "r²SCAN", "starting_structure": "a calculated one from the Alexandria database"}, "values": {"sites": {"Zr1": {"Vzz_1e21_V_per_m2": -3.3, "asymmetry": 0.39, "Vzz_axis": "along c (towards a neighbouring Si)", "isotope": "91Zr", "quadrupole_coupling_size_MHz": 14.0, "highest_NQR_line_MHz": 4.09}, "Zr2": {"Vzz_1e21_V_per_m2": -4.92, "asymmetry": 0.16, "Vzz_axis": "along c", "isotope": "91Zr", "quadrupole_coupling_size_MHz": 20.9, "highest_NQR_line_MHz": 6.25}, "Fe": {"Vzz_1e21_V_per_m2": -4.55, "asymmetry": 0.13}, "Si1": {"Vzz_1e21_V_per_m2": 2.59, "asymmetry": 0.72}, "Si2": {"Vzz_1e21_V_per_m2": -2.61, "asymmetry": 0.11}}}, "ground_state": {"method": "r²SCAN", "program": "dft", "energy_above_hull_meV_per_atom": 19, "magnetic_order": "antiferromagnetic"}, "notes_on_the_results": {"notes": ["At Fe, Si1 and Si2, a coarser mesh of k-points may change the gradient by up to a quarter, or by 0.04 × 10²¹ V/m² where it is small.", "The remaining notes are on the crystal's structure and ground state.", "In its magnetic order, a distortion shifts atoms by up to 0.02 Å, which is averaged out in the structure that is given."]}, "run_times": {"this_property": ["r²SCAN single point with electric field gradients, 2 runs (22 atoms, spin-polarised): 47 s (288 k-points) and 85 s (576 k-points) on 16 vCPUs (AMD EPYC)."]}}